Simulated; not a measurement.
{"material": "InP/Hg₀.₃₁₂₅Cd₀.₆₈₇₅S₀.₅₆₂₅Se₀.₄₃₇₅ on InP(110)", "family": "junctions between semiconductors of different families", "design": {"substrate": "InP", "face": "110", "first": "InP", "second": "Hg0.3125Cd0.6875S0.5625Se0.4375"}, "junction": "InP/Hg₀.₃₁₂₅Cd₀.₆₈₇₅S₀.₅₆₂₅Se₀.₄₃₇₅ on InP(110)", "substrate": "InP", "face": "110", "method": "VASP. Each layer is strained to the substrate's lattice and relaxed in r²SCAN+rVV10. Its band edges are HSE06's, plus the shift that spin–orbit coupling gives the valence edge in r²SCAN. A superlattice of the two, relaxed in r²SCAN, lines them up. An alloy's conduction edge is the centre of its lowest unfolded valley. Its valence edge comes from the centre of its cell's three top levels, split again by the standard three-band formula, with its parents' calculated splitting under this strain and the cell's own strength of spin–orbit coupling.", "check_against_measurements": {"summary": "Against 14 measured junctions between families, the barrier for holes missed by 0.38 eV on average and by up to 0.75. Ten have germanium or its tin alloy as one side, six of them from one laboratory, and all ten steps came out too large in size. Only two join a III–V to a II–VI, and both came out about 0.2 eV too small. The other two, with silicon and copper chloride, came out 0.6 eV too small, and silicon-rich layers were left out of these rules after that was seen. Ten were measured on (001), where the offset depends on the interface's make-up, and all were calculated on (110). Barriers for electrons missed by 0.34 on average, their changes were no better than predicting none, and the gaps weren't scored.", "properties": {"barrier for holes": {"bar": "missed, with values 0.38 eV off on average against a bar of 0.34, though its error in a change is 0.17 where predicting no change has 0.49", "least_change_taken_as_resolved": "0.65 eV"}}, "failed": {"barrier for electrons": "an error in a change of 0.34 eV, against a bar of 0.17 and 0.33 for predicting no change"}}, "limits": "The atoms are at rest and the interfaces abrupt. Each layer is taken as coherent and uniform, whether or not it could be grown so. This method's gaps are mostly too small, by up to about 0.3 eV in cubic III–V compounds, 0.5 in cubic II–VI ones and 0.9 in ZnO, so it can close a narrow gap that is really open. Real interfaces between families mix and dope each other, which is left out. Against the centre of the top levels in cells of 256 atoms, in r²SCAN without spin–orbit coupling, an alloy's valence edge was mostly within 0.04 eV, but up to 0.12 too low in alloys of very unlike anions, whose highest, partly localised level lay up to 0.18 above it. The small cell also mixes the valleys, so the conduction edge can lie 0.3 eV above the cell's lowest level, and is then uncertain by about 0.1.", "definition": "A barrier is the step in energy that a carrier meets in passing from the first layer into the second, as the mean of the superlattice's two interfaces. For electrons it is the second layer's conduction edge less the first's, and for holes the first layer's valence edge less the second's.", "barriers_eV": {"HSE06": {"electrons": -0.553, "holes": 0.301}, "HSE06 with spin–orbit coupling": {"electrons": -0.553, "holes": 0.278}}, "alignment_as_calculated": "of type II, with electrons in the second layer and holes in the first, whose edges lie 0.83 eV apart, though its smaller barrier is near enough to zero for the method's error to change the type", "first_layer": {"material": "InP", "cell": "four atoms", "unstrained_a_by_Vegards_law_A": 5.885, "mean_strain_in_plane_percent": 0.0, "strain_along_growth_axis_percent": -0.0, "mean_tensile_stress_in_plane_GPa": -0.0, "mean_bond_lengths_A": {"In–P": 2.548}, "band_gap_eV": {"HSE06": 1.411, "HSE06 with spin–orbit coupling": 1.384}, "HSE06_valleys_above_conduction_edge_eV": {"Γ": [0.0], "L": [0.81, 0.81, 0.81, 0.81], "X": [0.97, 0.97, 0.97], "Δ": [1.04, 1.04, 1.04]}, "r2SCAN_splitting_of_top_two_valence_bands_eV": 0.0, "structure_before_relaxing": {"cell_A": [[4.161, 0.0, 0.0], [0.0, 5.885, 0.0], [0.0, 0.0, 4.161]], "symbols": ["In", "P", "In", "P"], "positions_A": [[0.0, 0.0, 1.04], [0.0, 1.471, 3.121], [2.081, 2.942, 3.121], [2.081, 4.414, 1.04]]}, "structure_after_relaxing": {"cell_A": [[4.161, 0.0, 0.0], [0.0, 5.885, 0.0], [0.0, 0.0, 4.161]], "symbols": ["In", "P", "In", "P"], "positions_A": [[0.0, 0.0, 1.04], [0.0, 1.471, 3.121], [2.081, 2.942, 3.121], [2.081, 4.414, 1.04]]}}, "second_layer": {"material": "Hg0.3125Cd0.6875S0.5625Se0.4375", "cell": "one special quasirandom structure of 32 atoms", "unstrained_a_by_Vegards_law_A": 5.988, "mean_strain_in_plane_percent": -1.72, "strain_along_growth_axis_percent": 1.88, "mean_tensile_stress_in_plane_GPa": -1.2, "mean_bond_lengths_A": {"Cd–S": 2.533, "Cd–Se": 2.629, "Hg–S": 2.554, "Hg–Se": 2.65}, "band_gap_eV": {"HSE06": 1.16, "HSE06 with spin–orbit coupling": 1.11}, "HSE06_valleys_above_conduction_edge_eV": {"Γ": [0.0], "L": [2.06, 2.07, 1.74, 1.73], "X": [2.84, 2.84, 2.62], "Δ": [2.92, 2.92, 2.7]}, "splitting_of_top_two_valence_bands_from_its_parents_under_this_strain_eV": 0.067, "small_cells_own_highest_level_above_the_valence_edge_eV": 0.049, "structure_before_relaxing": {"cell_A": [[8.323, 0.0, 0.0], [0.0, 11.77, 0.0], [0.0, 0.0, 8.557]], "symbols": ["Cd", "S", "Cd", "Se", "Cd", "Se", "Hg", "S", "Hg", "S", "Hg", "S", "Hg", "S", "Cd", "S", "Cd", "S", "Cd", "Se", "Cd", "Se", "Cd", "Se", "Hg", "S", "Cd", "Se", "Cd", "Se", "Cd", "S"], "positions_A": [[0.0, 0.0, 1.07], [0.0, 1.471, 3.209], [2.081, 2.942, 3.209], [2.081, 4.414, 1.07], [0.0, 0.0, 5.348], [0.0, 1.471, 7.487], [2.081, 2.942, 7.487], [2.081, 4.414, 5.348], [0.0, 5.885, 1.07], [0.0, 7.356, 3.209], [2.081, 8.828, 3.209], [2.081, 10.299, 1.07], [0.0, 5.885, 5.348], [0.0, 7.356, 7.487], [2.081, 8.828, 7.487], [2.081, 10.299, 5.348], [4.161, 0.0, 1.07], [4.161, 1.471, 3.209], [6.242, 2.942, 3.209], [6.242, 4.414, 1.07], [4.161, 0.0, 5.348], [4.161, 1.471, 7.487], [6.242, 2.942, 7.487], [6.242, 4.414, 5.348], [4.161, 5.885, 1.07], [4.161, 7.356, 3.209], [6.242, 8.828, 3.209], [6.242, 10.299, 1.07], [4.161, 5.885, 5.348], [4.161, 7.356, 7.487], [6.242, 8.828, 7.487], [6.242, 10.299, 5.348]]}, "structure_after_relaxing": {"cell_A": [[8.323, 0.0, 0.0], [0.0, 11.77, 0.0], [0.0, 0.0, 8.628]], "symbols": ["Cd", "S", "Cd", "Se", "Cd", "Se", "Hg", "S", "Hg", "S", "Hg", "S", "Hg", "S", "Cd", "S", "Cd", "S", "Cd", "Se", "Cd", "Se", "Cd", "Se", "Hg", "S", "Cd", "Se", "Cd", "Se", "Cd", "S"], "positions_A": [[0.054, 0.02, 1.152], [0.022, 1.411, 3.261], [2.076, 2.898, 3.303], [2.063, 4.383, 1.119], [-0.001, -0.053, 5.322], [0.009, 1.382, 7.53], [2.089, 3.032, 7.475], [2.07, 4.404, 5.339], [0.005, 6.059, 1.066], [0.014, 7.376, 3.255], [2.079, 8.876, 3.236], [2.074, 10.269, 1.095], [0.048, 5.971, 5.396], [0.024, 7.398, 7.522], [2.033, 8.95, 7.555], [2.074, 10.271, 5.384], [4.107, 0.005, 1.15], [4.138, 1.408, 3.261], [6.246, 2.827, 3.241], [6.265, 4.384, 1.119], [4.163, -0.068, 5.327], [4.16, 1.376, 7.531], [6.244, 2.967, 7.549], [6.236, 4.395, 5.355], [4.163, 5.992, 1.138], [4.151, 7.378, 3.274], [6.245, 8.79, 3.297], [6.249, 10.247, 1.107], [4.092, 5.911, 5.331], [4.139, 7.378, 7.514], [6.291, 8.881, 7.481], [6.25, 10.261, 5.357]]}}, "superlattice_before_relaxing": {"cell_A": [[8.323, 0.0, 0.0], [0.0, 11.77, 0.0], [0.0, 0.0, 33.9]], "symbols": ["In", "P", "In", "P", "In", "P", "In", "P", "In", "P", "In", "P", "In", "P", "In", "P", "In", "P", "In", "P", "In", "P", "In", "P", "In", "P", "In", "P", "In", "P", "In", "P", "In", "P", "In", "P", "In", "P", "In", "P", "In", "P", "In", "P", "In", "P", "In", "P", "In", "P", "In", "P", "In", "P", "In", "P", "In", "P", "In", "P", "In", "P", "In", "P", "Cd", "S", "Cd", "Se", "Cd", "Se", "Hg", "S", "Hg", "S", "Hg", "S", "Hg", "S", "Cd", "S", "Cd", "S", "Cd", "Se", "Cd", "Se", "Cd", "Se", "Hg", "S", "Cd", "Se", "Cd", "Se", "Cd", "S", "Cd", "S", "Cd", "Se", "Cd", "Se", "Hg", "S", "Hg", "S", "Hg", "S", "Hg", "S", "Cd", "S", "Cd", "S", "Cd", "Se", "Cd", "Se", "Cd", "Se", "Hg", "S", "Cd", "Se", "Cd", "Se", "Cd", "S"], "positions_A": [[0.0, 0.0, 1.04], [0.0, 1.471, 3.121], [2.081, 2.942, 3.121], [2.081, 4.414, 1.04], [0.0, 0.0, 5.202], [0.0, 1.471, 7.282], [2.081, 2.942, 7.282], [2.081, 4.414, 5.202], [0.0, 0.0, 9.363], [0.0, 1.471, 11.444], [2.081, 2.942, 11.444], [2.081, 4.414, 9.363], [0.0, 0.0, 13.524], [0.0, 1.471, 15.605], [2.081, 2.942, 15.605], [2.081, 4.414, 13.524], [0.0, 5.885, 1.04], [0.0, 7.356, 3.121], [2.081, 8.828, 3.121], [2.081, 10.299, 1.04], [0.0, 5.885, 5.202], [0.0, 7.356, 7.282], [2.081, 8.828, 7.282], [2.081, 10.299, 5.202], [0.0, 5.885, 9.363], [0.0, 7.356, 11.444], [2.081, 8.828, 11.444], [2.081, 10.299, 9.363], [0.0, 5.885, 13.524], [0.0, 7.356, 15.605], [2.081, 8.828, 15.605], [2.081, 10.299, 13.524], [4.161, 0.0, 1.04], [4.161, 1.471, 3.121], [6.242, 2.942, 3.121], [6.242, 4.414, 1.04], [4.161, 0.0, 5.202], [4.161, 1.471, 7.282], [6.242, 2.942, 7.282], [6.242, 4.414, 5.202], [4.161, 0.0, 9.363], [4.161, 1.471, 11.444], [6.242, 2.942, 11.444], [6.242, 4.414, 9.363], [4.161, 0.0, 13.524], [4.161, 1.471, 15.605], [6.242, 2.942, 15.605], [6.242, 4.414, 13.524], [4.161, 5.885, 1.04], [4.161, 7.356, 3.121], [6.242, 8.828, 3.121], [6.242, 10.299, 1.04], [4.161, 5.885, 5.202], [4.161, 7.356, 7.282], [6.242, 8.828, 7.282], [6.242, 10.299, 5.202], [4.161, 5.885, 9.363], [4.161, 7.356, 11.444], [6.242, 8.828, 11.444], [6.242, 10.299, 9.363], [4.161, 5.885, 13.524], [4.161, 7.356, 15.605], [6.242, 8.828, 15.605], [6.242, 10.299, 13.524], [0.054, 0.02, 17.797], [0.022, 1.411, 19.906], [2.076, 2.898, 19.948], [2.063, 4.383, 17.764], [8.322, 11.717, 21.967], [0.009, 1.382, 24.175], [2.089, 3.032, 24.121], [2.07, 4.404, 21.984], [0.005, 6.059, 17.711], [0.014, 7.376, 19.9], [2.079, 8.876, 19.881], [2.074, 10.269, 17.74], [0.048, 5.971, 22.041], [0.024, 7.398, 24.168], [2.033, 8.95, 24.2], [2.074, 10.271, 22.029], [4.107, 0.005, 17.795], [4.138, 1.408, 19.906], [6.246, 2.827, 19.886], [6.265, 4.384, 17.764], [4.163, 11.702, 21.972], [4.16, 1.376, 24.177], [6.244, 2.967, 24.194], [6.236, 4.395, 22.001], [4.163, 5.992, 17.784], [4.151, 7.378, 19.919], [6.245, 8.79, 19.943], [6.249, 10.247, 17.752], [4.092, 5.911, 21.976], [4.139, 7.378, 24.159], [6.291, 8.881, 24.126], [6.25, 10.261, 22.002], [0.054, 0.02, 26.425], [0.022, 1.411, 28.533], [2.076, 2.898, 28.576], [2.063, 4.383, 26.392], [8.322, 11.717, 30.595], [0.009, 1.382, 32.803], [2.089, 3.032, 32.748], [2.07, 4.404, 30.611], [0.005, 6.059, 26.338], [0.014, 7.376, 28.528], [2.079, 8.876, 28.509], [2.074, 10.269, 26.368], [0.048, 5.971, 30.668], [0.024, 7.398, 32.795], [2.033, 8.95, 32.828], [2.074, 10.271, 30.656], [4.107, 0.005, 26.423], [4.138, 1.408, 28.534], [6.246, 2.827, 28.514], [6.265, 4.384, 26.392], [4.163, 11.702, 30.6], [4.16, 1.376, 32.804], [6.244, 2.967, 32.822], [6.236, 4.395, 30.628], [4.163, 5.992, 26.411], [4.151, 7.378, 28.546], [6.245, 8.79, 28.57], [6.249, 10.247, 26.379], [4.092, 5.911, 30.603], [4.139, 7.378, 32.787], [6.291, 8.881, 32.754], [6.25, 10.261, 30.63]]}, "superlattice_after_relaxing": {"cell_A": [[8.323, 0.0, 0.0], [0.0, 11.77, 0.0], [0.0, 0.0, 33.9]], "symbols": ["In", "P", "In", "P", "In", "P", "In", "P", "In", "P", "In", "P", "In", "P", "In", "P", "In", "P", "In", "P", "In", "P", "In", "P", "In", "P", "In", "P", "In", "P", "In", "P", "In", "P", "In", "P", "In", "P", "In", "P", "In", "P", "In", "P", "In", "P", "In", "P", "In", "P", "In", "P", "In", "P", "In", "P", "In", "P", "In", "P", "In", "P", "In", "P", "Cd", "S", "Cd", "Se", "Cd", "Se", "Hg", "S", "Hg", "S", "Hg", "S", "Hg", "S", "Cd", "S", "Cd", "S", "Cd", "Se", "Cd", "Se", "Cd", "Se", "Hg", "S", "Cd", "Se", "Cd", "Se", "Cd", "S", "Cd", "S", "Cd", "Se", "Cd", "Se", "Hg", "S", "Hg", "S", "Hg", "S", "Hg", "S", "Cd", "S", "Cd", "S", "Cd", "Se", "Cd", "Se", "Cd", "Se", "Hg", "S", "Cd", "Se", "Cd", "Se", "Cd", "S"], "positions_A": [[0.004, 0.012, 1.114], [-0.004, 1.571, 3.121], [2.08, 3.025, 3.136], [2.074, 4.551, 1.103], [0.002, 0.101, 5.207], [0.003, 1.572, 7.287], [2.082, 3.044, 7.294], [2.083, 4.508, 5.211], [0.001, 0.101, 9.366], [-0.0, 1.578, 11.44], [2.081, 3.045, 11.449], [2.081, 4.519, 9.371], [0.003, 0.118, 13.526], [0.008, 1.524, 15.626], [2.082, 2.965, 15.564], [2.082, 4.51, 13.541], [-0.028, 5.963, 1.071], [-0.005, 7.465, 3.122], [2.08, 8.927, 3.124], [2.072, 10.34, 1.029], [-0.001, 5.977, 5.196], [0.002, 7.458, 7.273], [2.082, 8.932, 7.287], [2.083, 10.401, 5.207], [0.001, 5.99, 9.355], [-0.0, 7.453, 11.441], [2.081, 8.923, 11.453], [2.081, 10.398, 9.374], [0.003, 5.974, 13.518], [0.007, 7.472, 15.572], [2.08, 8.919, 15.573], [2.081, 10.417, 13.523], [4.157, -0.007, 1.095], [4.168, 1.568, 3.1], [6.245, 3.052, 3.121], [6.25, 4.484, 1.03], [4.161, 0.107, 5.196], [4.161, 1.571, 7.283], [6.243, 3.04, 7.295], [6.241, 4.507, 5.214], [4.162, 0.1, 9.364], [4.163, 1.578, 11.439], [6.243, 3.05, 11.453], [6.243, 4.518, 9.37], [4.16, 0.118, 13.528], [4.155, 1.523, 15.63], [6.242, 2.95, 15.569], [6.243, 4.508, 13.55], [4.191, 5.932, 1.12], [4.168, 7.468, 3.138], [6.245, 8.942, 3.125], [6.25, 10.346, 1.022], [4.164, 5.981, 5.209], [4.162, 7.46, 7.283], [6.243, 8.93, 7.282], [6.242, 10.406, 5.21], [4.162, 5.987, 9.359], [4.164, 7.454, 11.44], [6.243, 8.926, 11.442], [6.243, 10.399, 9.365], [4.16, 5.974, 13.513], [4.155, 7.475, 15.561], [6.243, 8.894, 15.533], [6.243, 10.42, 13.509], [0.059, 0.045, 17.666], [0.024, 1.286, 19.89], [2.073, 2.779, 19.962], [2.082, 4.336, 17.81], [8.32, 11.598, 21.958], [0.013, 1.27, 24.165], [2.093, 2.93, 24.128], [2.065, 4.297, 21.989], [0.005, 6.062, 17.576], [0.013, 7.243, 19.889], [2.083, 8.732, 19.875], [2.083, 10.226, 17.737], [0.039, 5.869, 22.047], [0.019, 7.287, 24.179], [2.04, 8.824, 24.184], [2.072, 10.149, 22.009], [4.101, 0.056, 17.68], [4.132, 1.289, 19.91], [6.244, 2.698, 19.881], [6.243, 4.335, 17.797], [4.163, 11.577, 21.97], [4.157, 1.262, 24.171], [6.244, 2.849, 24.184], [6.239, 4.277, 21.988], [4.161, 6.059, 17.557], [4.151, 7.238, 19.874], [6.241, 8.647, 19.945], [6.239, 10.23, 17.794], [4.096, 5.792, 21.948], [4.14, 7.248, 24.149], [6.281, 8.766, 24.128], [6.25, 10.137, 21.994], [0.049, -0.094, 26.415], [0.021, 1.284, 28.537], [2.075, 2.772, 28.592], [2.062, 4.267, 26.409], [8.321, 11.609, 30.615], [0.035, 1.389, 32.771], [2.089, 3.172, 32.991], [2.071, 4.264, 30.64], [0.005, 5.944, 26.35], [0.017, 7.271, 28.541], [2.077, 8.785, 28.493], [2.074, 10.159, 26.348], [0.047, 5.825, 30.648], [0.006, 7.29, 32.805], [2.026, 8.885, 32.869], [2.072, 10.155, 30.656], [4.111, -0.108, 26.418], [4.139, 1.285, 28.538], [6.247, 2.705, 28.505], [6.265, 4.267, 26.386], [4.164, 11.586, 30.612], [4.13, 1.379, 32.759], [6.24, 2.971, 32.921], [6.23, 4.269, 30.624], [4.164, 5.876, 26.417], [4.146, 7.276, 28.55], [6.245, 8.682, 28.587], [6.248, 10.129, 26.386], [4.085, 5.773, 30.578], [4.157, 7.294, 32.765], [6.299, 8.881, 32.867], [6.253, 10.148, 30.656]]}, "run_times": ["r²SCAN+rVV10 relaxation of a strained layer in VASP, 2 runs (4 to 32 atoms): 53 to 1,511 s each on 16 vCPUs (AMD EPYC, Intel Xeon).", "r²SCAN and HSE06 levels of a strained layer in VASP, 2 runs (4 to 32 atoms): 90 to 2,765 s each on 16 vCPUs (Intel Xeon).", "r²SCAN levels of a strained layer, without and with spin–orbit coupling, in VASP, 2 runs (4 to 32 atoms): 52 to 680 s each on 16 vCPUs (AMD EPYC, Intel Xeon).", "r²SCAN relaxation of the superlattice in VASP (128 atoms): 3,841 s on 60 vCPUs (AMD EPYC)."]}